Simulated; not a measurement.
{"formula": "ScMg4In5", "space_group": "P4/mmm", "property": "magnetic moments under pressure", "method": {"name": "r²SCAN, from cells of slightly less and more volume with the shape and atoms relaxed, at 0 K", "program": "dft", "known_error": "In our tests of r²SCAN on three strongly magnetic metals, the net moment's fall with pressure was within 12% of the measured one in two of them, but three times too small in YFe₂, and in 29 crystals whose d ln m/d ln V was 1 or more, another meta-GGA found no magnetic order in half, and typically differed by a factor of two in the rest."}, "notes": ["The remaining notes are on the crystal's structure and ground state.", "r²SCAN can give a metal moments that are too large, or that the real one lacks, and can choose the wrong order."], "structure": {"cell": {"a": 3.23, "c": 21.636}, "sites": [["Sc", "1a", 0, 0, 0], ["Mg", "2g", 0, 0, 0.1981], ["Mg", "2g", 0, 0, 0.3997], ["In", "1d", 0.5, 0.5, 0.5], ["In", "2h", 0.5, 0.5, 0.0994], ["In", "2h", 0.5, 0.5, 0.2987]], "relaxed_in": "r²SCAN", "starting_structure": "a calculated one from the Alexandria database"}, "values": {"log_moment_slope_with_log_volume": -0.17, "hydrostatic_bulk_modulus_GPa": 51.0}, "ground_state": {"method": "r²SCAN", "program": "dft", "energy_above_hull_meV_per_atom": 47, "magnetic_order": "antiferromagnetic"}, "notes_on_the_results": {"notes": ["With 2% less and more volume (steps of 0.02 in ln V), and the shape and atoms relaxed, in the same magnetic order, the pressure changes by +1.07 and −0.97 GPa, which is a bulk modulus of 51.0 GPa. Each 1% of volume changes a by 0.35% and c by 0.30%.", "The integral of the spin density's size, which is 0.07 μB per atom, changes by +0.31% when squeezed and by −0.38% when stretched, so d ln m/d ln V is −0.17."]}, "run_times": {"this_property": ["r²SCAN relaxation in a fixed cell, 7 runs (20 atoms, 242 k-points, spin-polarised): from 23 s (1 step) to 47 s (3 steps) on 16 vCPUs, summing to 3.8 min."]}}